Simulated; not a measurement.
{"formula": "KSrRhO3", "space_group": "C2/m", "property": "orbital make-up of the electronic states", "method": {"name": "r²SCAN, with Löwdin's projections of the states", "program": "our DFT code", "known_error": "In our tests on 61 crystals, our DFT code and VASP agreed within 0.05 eV on a centre and 1 point on a share nine times in ten, but another choice of orbitals often changes a share by 10 to 60% of itself, and typically moves a centre by 0.1 eV, or by 0.3 for an early metal's d and 0.7 for a metal's p."}, "notes": ["Our DFT code projects the states on free atoms' orbitals, made orthogonal by Löwdin's method, and our own script averages over energy, so counts and shares are approximate.", "A shell's centre is the mean energy of the middle 80% of its filled states, over all its element's atoms, and its marks are the means around their 10% and 90% points. Its count includes its share of the bonds, so a formally empty shell has one too.", "What a shell has below the lowest energy that is counted, as in the 2s bands of N, O and F, is left out, so its count can be short.", "Energies are from the Fermi level, and states are counted down to −12 eV, or −17 for K 3p. A shell may have gaps between its marks, so its centre is a mean and needn't be a level. Weight in a distant band can pull a mark far out, and the centre too.", "Densities of states are of both spins, and are converged to about 5%, except beside narrow peaks and in dips. Those at the Fermi level are averaged over about 0.1 eV, so beside a steep edge they take in its tail.", "The empty d shell of K isn't projected on, though those of Ca, Sr and Ba are. So the other atoms' figures take in part of that weight, and can read up to about a fifth higher than they would beside one of those three.", "The rest of the states lies in shells that aren't named, such as most elements' outer s, or in no orbital, as between the atoms. Most metals' empty p shells aren't projected on, so their neighbours' counts and shares take in part of that weight.", "The empty d shell of Sr is projected on for the shares, and not for the counts.", "The d shell of Sr is wide enough to take in part of the neighbours' states, so its weight at the Fermi level can be too high.", "The remaining notes are on the crystal's structure and ground state.", "Without a U, r²SCAN can turn an insulating oxide or halide with moments into a metal.", "r²SCAN can give a metal moments that are too large, or that the real one lacks, and can choose the wrong order."], "caution": "The crystal's structure or ground state is in some doubt; see the notes after the results.", "values": {"filled_shells": {"K 3p": {"electrons_per_atom": 6.0, "centre_eV": -13.57, "lower_mark_eV": -13.7, "upper_mark_eV": -13.5}, "Rh 4d": {"electrons_per_atom": 7.3, "centre_eV": -3.37, "lower_mark_eV": -6.0, "upper_mark_eV": -0.9}, "O 2p": {"electrons_per_atom": 5.1, "centre_eV": -3.49, "lower_mark_eV": -5.8, "upper_mark_eV": -1.5}}, "states_at_the_fermi_level_per_eV_per_atom": 0.28, "mean_states_per_eV_per_atom_in_ranges_from_the_fermi_level": {"−1.5 to 0 eV": 0.45, "−0.3 to 0 eV": 0.24, "0 to 0.3 eV": 0.21, "0 to 1.5 eV": 0.24}, "shares_at_the_fermi_level_percent": {"Rh 4d": 56, "O 2p": 39, "Sr 4d": 3, "the rest": 3}, "states_at_the_fermi_level_per_eV_per_atom_of_its_element": {"Sr 4d": 0.047, "Rh 4d": 0.94, "O 2p": 0.22}}, "structure": {"cell": {"a": 13.381, "b": 3.941, "c": 7.575, "beta": 105.94}, "sites": [["K", "4i", 0.1452, 0, 0.0675], ["Sr", "4i", 0.1518, 0, 0.5792], ["Rh", "4i", 0.496, 0, 0.7298], ["O", "4i", 0.0041, 0, 0.2781], ["O", "4i", 0.3451, 0, 0.6439], ["O", "4i", 0.3552, 0, 0.206]], "relaxed_in": "r²SCAN", "starting_structure": "a calculated one from the Alexandria database"}, "ground_state": {"method": "r²SCAN", "program": "our DFT code", "energy_above_hull_meV_per_atom": 49, "magnetic_order": "antiferromagnetic"}, "notes_on_the_results": {"notes": ["Within 1.5 eV of the Fermi level the density of states, per eV and atom and averaged over about 0.1 eV, is highest (1.15) at −1.30 eV. It stays above half of that from −1.48 to −1.12 eV. Unaveraged, it is under 0.002, as in a gap or a very light band, from about +0.73 to +1.03 eV.", "The remaining notes are on the crystal's structure and ground state.", "The ground state leaves out spin–orbit coupling, which is strong on Rh, and can change or remove the moments, and with them the order and any gap."]}, "run_times": {"this_property": ["Our DFT code, r²SCAN single point with density of states, 2 runs (12 atoms, 500 k-points, 2,601-point k-mesh for the density of states, spin-polarised): 6.1 to 7.2 min each on 16 vCPUs (Intel Xeon).", "Of these, the runs added for the analysis of the shells (methods run: r²SCAN) used 98 vCPU-minutes.", "Of these, the runs added for the analysis of the Fermi level (methods run: r²SCAN) used 1.9 vCPU-hours.", "A calculation may also rest on runs that weren't added for it."]}}